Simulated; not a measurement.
{"formula": "HfP2O6F2", "space_group": "P-3m1", "property": "orbital make-up of the electronic states", "method": {"name": "r²SCAN+rVV10, with Löwdin's projections of the states", "program": "our DFT code", "known_error": "In our tests on 61 crystals, our DFT code and VASP agreed within 0.05 eV on a centre and 1 point on a share nine times in ten, but another choice of orbitals often changes a share by 10 to 60% of itself, and typically moves a centre by 0.1 eV, or by 0.3 for an early metal's d and 0.7 for a metal's p."}, "notes": ["Our DFT code projects the states on free atoms' orbitals, made orthogonal by Löwdin's method, and our own script averages over energy, so counts and shares are approximate.", "A shell's centre is the mean energy of the middle 80% of its filled states, over all its element's atoms, and its marks are the means around their 10% and 90% points. Its count includes its share of the bonds, so a formally empty shell has one too.", "What a shell has below the lowest energy that is counted, as in the 2s bands of N, O and F, is left out, so its count can be short.", "Energies are from the valence-band top, and states are counted down to −12 eV. A shell may have gaps between its marks, so its centre is a mean and needn't be a level. Weight in a distant band can pull a mark far out, and the centre too.", "The shares of the highest filled and the lowest empty state are means over any states that are degenerate with them. Those within 0.3 eV can differ, since a flatter band nearby can outweigh that state.", "The rest of the states lies in shells that aren't named, such as most elements' outer s, or in no orbital, as between the atoms. Most metals' empty p shells aren't projected on, so their neighbours' counts and shares take in part of that weight.", "These states are calculated without spin–orbit coupling, which would split Hf 5d.", "The remaining notes are on the crystal's structure and ground state.", "The gap in r²SCAN+rVV10 is typically 20 to 30% too narrow, by our tests."], "structure": {"cell": {"a": 5.431, "c": 5.721}, "sites": [["Hf", "1a", 0, 0, 0], ["P", "2d", "1/3", "2/3", 0.275], ["O", "6i", 0.1788, 0.8212, 0.2051], ["F", "2d", "1/3", "2/3", 0.5456]], "relaxed_in": "r²SCAN+rVV10", "starting_structure": "a calculated one from the Open Quantum Materials Database"}, "values": {"filled_shells": {"Hf 5d": {"electrons_per_atom": 1.7, "centre_eV": -4.13, "lower_mark_eV": -7.5, "upper_mark_eV": -1.7}, "P 3p": {"electrons_per_atom": 1.0, "centre_eV": -5.37, "lower_mark_eV": -6.8, "upper_mark_eV": -2.3}, "O 2p": {"electrons_per_atom": 5.0, "centre_eV": -2.81, "lower_mark_eV": -6.5, "upper_mark_eV": -0.6}, "F 2p": {"electrons_per_atom": 5.5, "centre_eV": -4.88, "lower_mark_eV": -7.7, "upper_mark_eV": -2.8}}, "shares_within_0.3_eV_of_the_valence_band_top_percent": {"O 2p": 99, "the rest": 1}, "shares_within_0.3_eV_of_the_conduction_band_bottom_percent": {"Hf 5d": 72, "P 3p": 14, "O 2p": 4, "F 2p": 1, "the rest": 9}, "shares_of_the_highest_filled_state_percent": {"O 2p": 100}, "shares_of_the_lowest_empty_state_percent": {"Hf 5d": 71, "P 3p": 16, "O 2p": 2, "F 2p": 1, "the rest": 10}}, "ground_state": {"method": "r²SCAN+rVV10", "program": "our DFT code", "energy_above_hull_meV_per_atom": 0, "magnetic_order": "none"}, "run_times": {"this_property": ["Our DFT code, r²SCAN+rVV10 single point with density of states (11 atoms, 180 k-points, 1,440-point k-mesh for the density of states): 11 s on 16 vCPUs (AMD EPYC)."]}}